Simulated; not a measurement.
{"formula": "ZnMn2O4", "space_group": "I4_1/amd", "property": "surface energy and band edges", "of": {"face": "(1 0 1)", "terminations": ["Mn, with Zn at 0.61 Å beneath it as cut", "Zn, with 4 O at 0.68 Å beneath it as cut"]}, "method": {"name": "r²SCAN+U (U = 1.7 eV on Mn) on a slab, with HSE06 for the band edges that are marked so", "program": "dft"}, "notes": ["The cut breaks 9.6 Mn–O (1.92 to 2.28 Å) and 6.4 Zn–O (1.97 Å) bonds per nm², for the two new faces together.", "The slab's two sides differ, so its energy and stress are their means, and any pair of numbers is in the order of the terminations.", "The slab is bare and stoichiometric. A learned potential (PET-OMat) chose its cut and starting positions, from which r²SCAN+U relaxed it, with its middle held.", "The remaining notes are on the crystal's structure and ground state.", "In our tests on oxides, the gap in r²SCAN with a U missed measured ones by 0.5 eV on average, and was about as often too wide as too narrow.", "r²SCAN+U can choose the wrong magnetic order, or give one to a crystal that really has none."], "caution": "Some of these results are doubtful; see the notes after them.", "values": {"mean_surface_energy_J_per_m2": null, "ionisation_energy_eV": null, "electron_affinity_eV": null}, "structure": {"origin_choice": 2, "cell": {"a": 5.721, "c": 9.265}, "sites": [["Zn", "4a", 0, 0.75, 0.125], ["Mn", "8d", 0, 0, 0.5], ["O", "16h", 0, 0.0237, 0.2546]], "relaxed_in": "r²SCAN+U (U = 1.7 eV on Mn)", "starting_structure": "a measured one from the Crystallography Open Database", "slab": {"atoms": 70, "thickness_A": 24.3, "surface_cell": {"a": 5.72, "b": 6.14, "gamma": 117.5}}}, "ground_state": {"method": "r²SCAN+U", "program": "dft", "energy_above_hull_meV_per_atom": 0, "magnetic_order": "antiferromagnetic"}, "notes_on_the_results": {"notes": ["The slab, or the cell that it's set against, may not have kept the crystal's state of spins and orbitals, since the slab has under a quarter of that cell's gap. So its figures are unreliable, and none is given as a value.", "In the slab's middle, the orbitals that have a U started from the crystal's own filling. Near its faces they went on from a thinner slab's, which had started from that too. The free atoms were slightly shaken. Some or all of the outer Mn ions ended in another filling than the crystal's. The outer ions' other fillings weren't searched, and one may lie lower.", "The remaining notes are on the crystal's structure and ground state.", "In its magnetic order, a distortion strains the crystal by up to 0.4%, which is averaged out in the structure that is given."], "on_the_method": {"known_error": "None applies, since it gives no value."}}, "run_times": {"this_property": ["The learned potential PET-OMat, first guess at the structure, which DFT may not use (14 atoms): 13 s on 4 vCPUs (AMD EPYC).", "The learned potential PET-OMat, screening and relaxations of candidate slabs, 3 runs (at most 96 atoms): from 87 s (1 face) to 4.3 min (13 faces) on 16 vCPUs (AMD EPYC), summing to 8.3 min.", "r²SCAN+U relaxation in a fixed cell, 15 runs (spin-polarised): from 19 s (14 atoms, 80 k-points, 5 steps) to 10 min (140 atoms, 9 k-points, cell with vacuum, 6 steps) on 16 vCPUs, summing to 44 min.", "r²SCAN+U single point, 22 runs (spin-polarised): from 7 s (28 atoms, 54 k-points) to 21 min (70 atoms, 81 k-points, cell with vacuum) on 16 vCPUs, summing to 85 min.", "r²SCAN+U single point, 2 runs (14 atoms, spin-polarised): 31 s (80 k-points) and 35 s (96 k-points) on 4 vCPUs (Intel Xeon).", "r²SCAN+U single point with band energies, 3 runs (140 atoms, spin-polarised, cell with vacuum): from 10 min (8 k-points, bands at 17 k-points) to 24 min (16 k-points, bands at 17 k-points) on 16 vCPUs (Intel Xeon), summing to 49 min.", "r²SCAN+U single point with band energies (14 atoms, 4×4×4 k-mesh, bands at 1 k-point, spin-polarised): 19 s on 4 vCPUs (Intel Xeon).", "HSE06 single point with band energies (14 atoms, 4×4×4 k-mesh, bands at 5 k-points, spin-polarised): 29 s on 16 vCPUs (AMD EPYC).", "HSE06 single point, 3 runs (84 atoms, 4 k-points, spin-polarised, cell with vacuum): 68 min to 2.0 h each on 32 vCPUs (Intel Xeon), summing to 4.3 h.", "HSE06 single point (42 atoms, 16 k-points, spin-polarised, cell with vacuum): 68 min on 16 vCPUs (AMD EPYC).", "Together these used 205 vCPU-hours.", "These runs were for 5 cuts of its faces together."]}}